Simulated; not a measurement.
{"formula": "Pt2ZnAl2", "space_group": "P4/mbm", "property": "Bader charges", "method": {"name": "r²SCAN, with Bader's analysis of the density", "program": "our DFT code", "known_error": "In our tests on over 100 crystals, our DFT code's and VASP's mean charges of an element differed by 0.01 e in the median, and by about 0.3 e at most, in perchlorates, where our DFT code's match a calculation with all the electrons."}, "notes": ["A Bader charge is not an oxidation state: in a salt it's usually smaller, and in an alloy it also counts how the atoms share the space.", "Our own script averages the atoms' charges, and gives any maximum of the density on a bond between two like atoms of a non-metal or metalloid to those atoms.", "Electrons between the atoms, as in an electride, count as an atom's unless the density has a maximum there.", "The values leave out spin–orbit coupling."], "caution": "The crystal's structure or ground state is in some doubt; see the notes after the results.", "values": {"mean_charges_e": {"Pt": -2.33, "Zn": 0.41, "Al": 2.12}, "mean_basin_volumes_Å3": {"Pt": 25.7, "Zn": 14.1, "Al": 5.4}}, "structure": {"cell": {"a": 7.202, "c": 2.946}, "sites": [["Pt", "4g", 0.1521, 0.6521, 0], ["Zn", "2a", 0, 0, 0], ["Al", "4h", 0.3549, 0.8549, 0.5]], "relaxed_in": "r²SCAN", "starting_structure": "a calculated one from the Alexandria database"}, "ground_state": {"method": "r²SCAN", "program": "our DFT code", "energy_above_hull_meV_per_atom": 113, "magnetic_order": "none"}, "notes_on_the_results": {"notes": ["The remaining notes are on the crystal's structure and ground state.", "Another structure of this formula, one from Alexandria in space group P-3m1, lies 93 meV per atom below the crystal."]}, "run_times": {"this_property": ["Our DFT code, r²SCAN single point with Bader charges (10 atoms, 550 k-points): 29 s on 4 vCPUs (Intel Xeon)."]}}